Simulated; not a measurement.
{"formula": "V6CrMn", "space_group": "Amm2", "property": "surface energy and work function", "of": {"face": "(0 0 1)", "terminations": ["V2Mn, with V at 0.08 Å beneath it as cut", "V2Cr, with V at 0.09 Å beneath it as cut"]}, "method": {"name": "r²SCAN on a slab", "program": "dft", "known_error": "In our r²SCAN tests on four faces of Fe and Ni, work functions were 0.25 to 1.0 eV too low, and Fe's mean surface energy matched measurement; other magnets' are untested."}, "notes": ["The surface stress is rough: in our test on one face of a metal, it went from 0.8 to 1.9 N/m with the mesh and the thickness.", "The moments are sizes, for each element's outermost atoms, however deep those lie. Each is within a sphere whose radius is about 0.4 of its atom's shortest bond, so a change in that bond at the face changes the value by that alone.", "The slab's two sides differ, so its energy and stress are their means, and any pair of numbers is in the order of the terminations.", "The slab is bare and stoichiometric. A learned potential (PET-OMat) chose its cut and starting positions, from which r²SCAN relaxed it, with its middle held. A reconstruction may have been missed, and no other thickness was tried.", "The remaining notes are on the crystal's structure and ground state.", "r²SCAN puts the magnetic metals Cr, Fe and Co too low in energy beside many of their compounds, so one that has been made can seem unstable, most of all where that element is among its competing phases.", "r²SCAN can give a metal moments that are too large, or that the real one lacks, and can choose the wrong order."], "caution": "Some of these results are doubtful; see the notes after them.", "structure": {"cell": {"a": 4.175, "b": 5.946, "c": 8.347}, "sites": [["V", "2a", 0, 0, 0], ["V", "2b", 0.5, 0, 0.2304], ["V", "4d", 0, 0.2458, 0.7406], ["V", "4e", 0.5, 0.2448, 0.4893], ["Cr", "2a", 0, 0, 0.4893], ["Mn", "2b", 0.5, 0, 0.7401]], "relaxed_in": "r²SCAN", "starting_structure": "a calculated one from the Alexandria database", "slab": {"atoms": 24, "thickness_A": 12.5, "surface_cell": {"a": 4.18, "b": 5.95, "gamma": 90.0}}}, "values": {"mean_surface_energy_J_per_m2": 2.47, "work_function_eV": [4.49, 4.57], "mean_tensile_surface_stress_averaged_over_directions_N_per_m": -0.5, "outer_atoms_move_out_from_slab_middle_A": [{"Mn": -0.13, "V": 0.04}, {"V": 0.05, "Cr": -0.08}], "moment_within_spheres_of_topmost_atoms_μB": [{"Mn": 3.03, "V": 1.6, "Cr": 1.76}, {"Mn": 2.3, "V": 1.57, "Cr": 2.65}], "their_moment_within_spheres_in_the_crystal_μB": [{"Mn": 1.95, "V": 0.94, "Cr": 1.42}, {"Mn": 1.95, "V": 0.96, "Cr": 1.42}]}, "ground_state": {"method": "r²SCAN", "program": "dft", "energy_above_hull_meV_per_atom": 30, "magnetic_order": "ferrimagnetic"}, "notes_on_the_results": {"notes": ["The slab was started in the crystal's magnetic order, and no other was tried, but the spins of some V atoms near a face turned over.", "The cut breaks 32.2 V–V (2.61 to 2.94 Å), 16.1 V–Cr (2.57 to 3.00 Å) and 16.1 V–Mn (2.58 to 3.01 Å) bonds per nm², for the two new faces together.", "Another cut of this face, which the learned potential puts about as low or lower, wasn't calculated to the end or failed a check."]}, "run_times": {"this_property": ["The learned potential PET-OMat, first guess at the structure, which DFT may not use (8 atoms): 11 s on 4 vCPUs (AMD EPYC).", "The learned potential PET-OMat, screening and relaxations of candidate slabs, 3 runs (at most 96 atoms): from 22 s (1 face) to 2.5 min (12 faces) on 16 vCPUs, summing to 4.0 min.", "r²SCAN relaxation in a fixed cell, 5 runs (24 atoms, spin-polarised, cell with vacuum): from 80 s (63 k-points, 7 steps) to 3.3 min (63 k-points, 6 steps) on 16 vCPUs, summing to 11 min.", "r²SCAN single point, 8 runs (spin-polarised): from 27 s (8 atoms, 1,936 k-points) to 3.3 min (24 atoms, 143 k-points, cell with vacuum) on 16 vCPUs, summing to 12 min.", "Together these used 7.1 vCPU-hours.", "These runs were for 5 cuts of its faces together."]}}